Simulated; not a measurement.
{"formula": "NiSeO2", "space_group": "P1", "property": "altermagnetism and spin splitting", "method": {"name": "r²SCAN+U (U = 2.4 eV on Ni)", "program": "dft", "known_error": "Its classing of a given order agreed with a second analysis for all 137 antiferromagnets in our tests, so it is as sure as the calculated order and structure."}, "notes": ["These values belong to the calculated collinear order, which may well not be the real one, and another order would have others.", "The remaining notes are on the crystal's structure and ground state.", "In our tests on oxides of divalent Mn or Ni, the gap in r²SCAN with a U was mostly too narrow, by up to 1.8 eV.", "r²SCAN+U can choose the wrong magnetic order, or give one to a crystal that really has none."], "values": {"is_altermagnet": false, "largest_spin_moment_within_a_sphere_μB": 1.6}, "structure": {"cell": {"a": 3.483, "b": 5.271, "c": 6.291, "alpha": 88.37, "beta": 87.6, "gamma": 89.68}, "sites": [["Ni", "1a", 0, 0, 0], ["Ni", "1a", 0.2016, 0.5157, 0.1744], ["Se", "1a", -0.0317, 0.4747, 0.6913], ["Se", "1a", 0.5006, 1.0084, 0.2806], ["O", "1a", 0.1734, 0.6625, 0.8864], ["O", "1a", 0.1855, 0.195, 0.7503], ["O", "1a", 0.241, 0.5742, 0.4741], ["O", "1a", 0.7019, 0.309, 0.1421]], "relaxed_in": "r²SCAN+U (U = 2.4 eV on Ni)", "starting_structure": "a calculated one from the Alexandria database"}, "ground_state": {"method": "r²SCAN+U", "program": "dft", "energy_above_hull_meV_per_atom": 320, "magnetic_order": "antiferromagnetic"}, "notes_on_the_results": {"notes": ["In the calculated order, spins are parallel out to 3.06 Å, and opposed in all of the Ni1–Ni1 pairs at 3.48 Å and in all of the Ni2–Ni2 pairs at 3.48 Å. An element's sites are numbered as they come in the structure. The real crystal's pattern can be another.", "It isn't an altermagnet, since a translation takes one spin's atoms to the other's, which makes the two spins' bands the same at every k-point. None of the orders that were searched is one."]}}